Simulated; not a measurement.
{"formula": "C11H20N2O3", "space_group": "P1", "property": "effective masses", "method": {"name": "r²SCAN+rVV10 without spin–orbit coupling or phonons, as the bare bands' conductivity masses, averaged over each edge's carriers at 300 K", "program": "The DFT code and BoltzTraP2 26.3.1"}, "notes": ["A carrier's mass is the harmonic mean over directions.", "The distance to the next band is the least at one k-point, among the states within 0.1 eV of the edge.", "A density-of-states mass gives the effective density of states at 300 K, and can lie under the conductivity mass where a band isn't parabolic.", "Values are capped at 50 mₑ. A heavier mass is only rough, and the interpolation's noise can make it far too light.", "Coordinates of k are in the reciprocal axes of the conventional cell.", "The remaining notes are on the crystal's structure and ground state.", "In a crystal of molecules, the gap in r²SCAN+rVV10 was typically 35 to 45% narrower than by G₀W₀ in our tests."], "caution": "Some of these results are doubtful; see the notes after them.", "values": {"electron_mass_mₑ": 15, "electron_masses_by_direction_mₑ": {"at 8° from [111]": 9.8, "at 18° from [1−10]": 14, "at 16° from [11−1]": 33}, "electron_density_of_states_mass_mₑ": 8.2, "effective_density_of_conduction_states_at_300_K_per_cm3": 5.9e+20, "conduction_bottom_at": "Γ", "distance_to_the_next_conduction_band_eV": 0.29, "hole_mass_mₑ": 6.0, "hole_masses_by_direction_mₑ": {"along b": 2.2, "at 5° from the normal to the bc plane": 40, "at 4° from the normal to the ab plane": "over 50"}, "hole_density_of_states_mass_mₑ": 13, "effective_density_of_valence_states_at_300_K_per_cm3": 1.2e+21, "valence_top_at": "near k = (0.14, −0.43, 0.04)", "distance_to_the_next_valence_band_eV": 0.22}, "structure": {"cell": {"a": 5.873, "b": 6.863, "c": 7.67, "alpha": 89.38, "beta": 98.74, "gamma": 107.97}, "sites": [["C", "1a", 0, 0, 0], ["C", "1a", 0.015, 0.848, 0.8643], ["C", "1a", 0.0537, 0.6678, 0.4796], ["C", "1a", 0.1666, 0.3528, 0.1381], ["C", "1a", 0.2257, 0.1875, 0.0395], ["C", "1a", 0.4376, 0.132, 0.1448], ["C", "1a", 0.5506, 0.4189, 0.6029], ["C", "1a", 0.6395, 0.2324, 0.6459], ["C", "1a", 0.7238, 0.8307, 0.4069], ["C", "1a", 0.7984, 0.6557, 0.8395], ["C", "1a", 0.8771, 0.7547, 0.5523], ["H", "1a", 0.0153, 0.3943, 0.064], ["H", "1a", 0.1165, 0.2991, 0.2663], ["H", "1a", 0.1783, 0.6311, 0.5855], ["H", "1a", 0.1565, 0.7785, 0.3948], ["H", "1a", 0.1782, 0.8013, 0.8992], ["H", "1a", 0.1946, 0.9959, 0.6597], ["H", "1a", 0.2793, 0.2503, 0.9147], ["H", "1a", 0.3235, 0.4909, 0.1615], ["H", "1a", 0.3958, 0.0808, 0.2754], ["H", "1a", 0.3865, 0.4002, 0.6605], ["H", "1a", 0.4798, 0.0094, 0.0796], ["H", "1a", 0.5017, 0.4198, 0.4597], ["H", "1a", 0.6009, 0.2647, 0.1621], ["H", "1a", 0.5781, 0.8664, 0.4585], ["H", "1a", 0.6519, 0.7176, 0.2974], ["H", "1a", 0.8365, 0.9704, 0.3555], ["H", "1a", 0.8404, 0.0481, 0.9545], ["H", "1a", 0.9312, 0.0488, 0.6744], ["H", "1a", 0.9669, 0.9156, 0.1201], ["H", "1a", 0.9533, 0.5279, 0.4012], ["O", "1a", 0.4797, 0.0626, 0.6543], ["O", "1a", 0.7045, 0.5562, 0.9573], ["O", "1a", 0.8628, 0.2598, 0.6634], ["N", "1a", 0.0139, 0.9296, 0.6835], ["N", "1a", 0.7287, 0.6119, 0.6647]], "relaxed_in": "r²SCAN+rVV10", "starting_structure": "a measured one from the Crystallography Open Database"}, "ground_state": {"method": "r²SCAN+rVV10", "program": "dft", "energy_above_hull_meV_per_atom": 101, "magnetic_order": "none"}, "notes_on_the_results": {"notes": ["Holes, whose edge lies at a point near k = (0.14, −0.43, 0.04): 2.16 mₑ along b, 40.3 at 5° from the normal to the bc plane and 110 at 4° from the normal to the ab plane, with a harmonic mean of 6.05. Their density-of-states mass, with all bands and valleys, is 12.9 mₑ. At the edge's own wavevector, the next band lies 0.43 eV lower. Among the states within 0.1 eV of the edge, that vertical distance falls to about 0.22 eV.", "HSE06 puts the valence top at zone-boundary point k = (0, 0.5, 0), so the holes' masses may differ from these.", "The remaining notes are on the crystal's structure and ground state.", "Its volume ends 7% smaller than in the measured structure from which it began. The calculation leaves out thermal and zero-point expansion."], "on_the_method": {"known_error": "We have no test on crystals of molecules or on bands as narrow as its electrons' and holes', whose masses depend strongly on the functional, and whose real carriers often hop as small polarons."}}, "run_times": {"this_property": ["r²SCAN+rVV10 single point with band energies, 5 runs (36 atoms, 36 k-points): from 7 s (bands at 1 k-point) to 30 s (bands at 320 k-points) on 16 vCPUs (AMD EPYC), summing to 1.8 min.", "BoltzTraP2, band interpolation and Boltzmann transport (36 atoms, 4 bands, 360 irreducible k-points): 3 s on 4 vCPUs (AMD EPYC).", "Together these used 28 vCPU-minutes."]}}